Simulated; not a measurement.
{"formula": "Zr4NiN2", "space_group": "Cmcm", "property": "relaxed structure and formation energy", "method": {"name": "r²SCAN", "program": "dft", "known_error": "On compounds other than oxides and halides in our tests, it missed measured formation enthalpies by 0.06 eV per atom and volumes by 1.6% on average. Its competing phases and elements may have used any of our builds. Put on one zero, their energies agreed within 0.13 meV per atom in nine of ten, but about one magnetic run in fifty ended in another state."}, "notes": ["A learned potential took the relaxation's first steps, and DFT finished it. No distortion of lower symmetry was looked for, except any that an order of spins or orbitals brings, so the crystal may be unstable against one.", "The hull is built from a list of measured and predicted phases of these elements, in the same method. Most of those were relaxed by a learned potential and then loosely by DFT, which in a few left the potential's cell as it was.", "In our tests the cohesive energies of 22 transition metals missed by 0.4 eV per atom on average, and a compound carries its elements' errors in proportion.", "The states at the Fermi level are averaged over about 0.1 eV.", "A label such as Zr1 counts that element's sites, in the structure's order.", "The formation energy is relative to ω-Zr (lower in r²SCAN than its usual form), ferromagnetic fcc Ni and N₂ molecules.", "Our list of phases has no other structure of this formula, so none was compared."], "values": {"formation_energy_eV_per_atom": -1.306, "energy_above_hull_meV_per_atom": 2, "cohesive_energy_eV_per_atom": 6.59, "band_gap_eV": 0.0, "states_at_fermi_level_per_eV_per_atom": 0.59, "unenhanced_sommerfeld_coefficient_mJ_per_K2_per_mol_of_atoms": 1.38, "density_g_per_cm3": 7.12, "volume_Å3_per_atom": 15.05, "magnetic_order": "none", "dimensions_of_bonding": 3, "is_polar": false, "nearest_neighbours_Å": {"Zr–N": 2.27, "Zr–Ni": 2.57}, "neighbours": {"Zr1": "4 N at 2.32 Å, 2 Ni at 3.17 Å and 12 Zr at 3.19 to 3.42 Å", "Zr2": "2 N at 2.33 Å (143° apart), 2 Ni at 2.57 Å and 10 Zr (4 at 3.19, 2 at 3.30 and 4 at 3.42 Å)", "Zr3": "3 N at 2.27 Å, 2 Ni at 2.67 Å and 10 Zr at 3.08 to 3.31 Å", "Ni": "8 Zr (2 at 2.57, 4 at 2.67 and 2 at 3.17 Å)", "N": "6 Zr (3 at 2.27, 2 at 2.32 and 1 at 2.33 Å) [NZr₆ octahedron, angles 85 to 95°]"}, "shortest_distances_of_other_pairs_Å": {"Ni–Ni": 3.3}, "lowest_mixture_of_other_formulas": [{"formula": "NiZr6N4", "space_group": "Cmcm", "share_of_atoms": 0.524, "formation_energy_eV_per_atom": -1.542, "structure_is_from": "Alexandria"}, {"formula": "Zr3NiN", "space_group": "Cmcm", "share_of_atoms": 0.476, "formation_energy_eV_per_atom": -1.049, "structure_is_from": "Alexandria"}], "energy_above_that_mixture_meV_per_atom": 2}, "structure": {"cell": {"a": 3.296, "b": 10.975, "c": 11.65}, "sites": [["Zr", "4a", 0, 0, 0], ["Zr", "4c", 0, 0.4336, 0.25], ["Zr", "8f", 0, 0.2663, 0.6106], ["Ni", "4c", 0, 0.1131, 0.25], ["N", "8f", 0, 0.3659, 0.0604]], "relaxed_in": "r²SCAN", "before_relaxation": {"source": "a calculated one from the Alexandria database", "space_group": "Cmcm", "cell": {"a": 3.319, "b": 11.018, "c": 11.708}, "sites": [["Zr", "4a", 0, 0, 0], ["Zr", "4c", 0, 0.4329, 0.25], ["Zr", "8f", 0, 0.2665, 0.6099], ["Ni", "4c", 0, 0.1132, 0.25], ["N", "8f", 0, 0.3661, 0.0612]]}}, "notes_on_the_results": {"notes": ["Through its 4 N, Zr1 shares edges with 4 Zr, and corners with 12 Zr (Zr–N–Zr 92 to 177°). Through its 2 N, Zr2 shares corners with 10 Zr (Zr–N–Zr 88 to 170°). Through its 3 N, Zr3 shares edges with 3 Zr, and corners with 9 Zr (Zr–N–Zr 88 to 177°). That count leaves out Ni.", "The relaxed crystal is itself among the listed phases, one from Alexandria.", "No lower state came from starting with parallel or opposed spins."]}, "run_times": {"relaxation_and_ground_state": ["The learned potential PET-OMat, first guess at the structure, which DFT may not use (14 atoms): 10 s on 4 vCPUs (AMD EPYC).", "r²SCAN single point, 3 runs (14 atoms): from 12 s (225 k-points, light settings) to 18 s (48 k-points, spin-polarised) on 4 vCPUs (AMD EPYC), summing to 46 s.", "r²SCAN single point, 9 runs: from 7 s (14 atoms, 225 k-points, spin-polarised, light settings) to 38 s (28 atoms, 96 k-points, spin-polarised, light settings) on 16 vCPUs (AMD EPYC), summing to 3.1 min.", "r²SCAN relaxation (14 atoms, 192 k-points, 5 steps): 20 s on 16 vCPUs (AMD EPYC).", "r²SCAN single point with band energies (14 atoms, 240 k-points, bands at 206 k-points): 18 s on 16 vCPUs (AMD EPYC).", "Together these used 63 vCPU-minutes."]}}